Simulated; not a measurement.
{"formula": "La2PtIn8", "space_group": "P4/mmm", "property": "Bader charges", "method": {"name": "r²SCAN, with Bader's analysis of the density", "program": "our DFT code", "known_error": "In our tests on over 100 crystals, our DFT code's and VASP's mean charges of an element differed by 0.01 e in the median, and by about 0.3 e at most, in perchlorates, where our DFT code's match a calculation with all the electrons."}, "notes": ["Sites are numbered by element in the order of the structure's list, and are given only where an element's atoms differ by 0.05 e or more.", "A Bader charge is not an oxidation state: in a salt it's usually smaller, and in an alloy it also counts how the atoms share the space.", "Our own script averages the atoms' charges, and gives any maximum of the density on a bond between two like atoms of a non-metal or metalloid to those atoms.", "Electrons between the atoms, as in an electride, count as an atom's unless the density has a maximum there.", "The values leave out spin–orbit coupling."], "values": {"mean_charges_e": {"La": 1.24, "Pt": -1.33, "In": -0.14}, "charges_of_unlike_sites_e": {"In1": -0.4, "In2": -0.41, "In3": 0.12}, "mean_basin_volumes_Å3": {"La": 23.4, "Pt": 25.5, "In": 26.0}}, "structure": {"cell": {"a": 4.761, "c": 12.362}, "sites": [["La", "2g", 0, 0, 0.3068], ["Pt", "1a", 0, 0, 0], ["In", "2e", 0, 0.5, 0.5], ["In", "2h", 0.5, 0.5, 0.3048], ["In", "4i", 0, 0.5, 0.121]], "relaxed_in": "r²SCAN", "starting_structure": "a calculated one from the Alexandria database"}, "ground_state": {"method": "r²SCAN", "program": "our DFT code", "energy_above_hull_meV_per_atom": 1, "magnetic_order": "none"}, "run_times": {"this_property": ["Our DFT code, r²SCAN single point with Bader charges (11 atoms, 324 k-points): 39 s on 4 vCPUs (AMD EPYC)."]}}